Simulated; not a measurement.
{"formula": "CeThO4", "space_group": "P4/mmm", "property": "refractive index and optical absorption", "method": {"name": "r²SCAN by independent particles, moved to HSE06's gap, without excitons, local fields, phonons or spin–orbit coupling", "program": "dft", "known_error": "In our tests on 54 crystals with direct gaps over 1.2 eV, it missed the refractive index measured below the gap by 3% on average, while Abbe numbers were about a quarter too high, and absorption near the edge was often only half the measured."}, "notes": ["r²SCAN misplaces the f levels of Ce, so the transitions from or to them are unreliable.", "The onsets share the error of HSE06's gap. In our three tests on gaps that end in an empty f level, HSE06 without spin–orbit coupling lay 0 to 1.1 eV above the measured optical gap.", "The remaining notes are on the crystal's structure and ground state.", "The gap in r²SCAN is typically 20 to 30% too narrow, by our tests.", "With spin–orbit coupling a gap in r²SCAN is usually too narrow, so it needn't be nearer the real one than the gap without."], "caution": "Some of these results are doubtful; see the notes after them.", "values": {"refractive_index_at_long_wavelengths": 2.23, "electronic_permittivity": 4.99, "refractive_index_at_589_nm": 2.33, "birefringence_at_long_wavelengths": 0.002, "birefringence_at_589_nm": 0.003, "abbe_number": 16, "onset_of_direct_absorption_at_1_per_μm_eV": 3.61, "onset_above_band_gap_eV": 0.36, "onset_of_direct_absorption_at_10_per_μm_eV": 3.73, "direct_absorption_at_589_nm_per_μm": 0, "efficiency_of_an_ideal_solar_cell_0.5_μm_thick_by_direct_absorption_percent": 1.0}, "structure": {"cell": {"a": 3.906, "c": 5.522}, "sites": [["Ce", "1a", 0, 0, 0], ["Th", "1d", 0.5, 0.5, 0.5], ["O", "4i", 0, 0.5, 0.2456]], "relaxed_in": "r²SCAN", "starting_structure": "a calculated one from the Materials Project"}, "ground_state": {"method": "r²SCAN", "program": "dft", "energy_above_hull_meV_per_atom": 9, "magnetic_order": "none"}, "notes_on_the_results": {"notes": ["Every transition is moved up by 1.33 eV, which makes the least direct gap 3.37 eV, as in HSE06. The band gap in HSE06 is 3.25 eV, and without phonons nothing is absorbed between the two.", "The transition across r²SCAN's least direct gap, at X, is forbidden or nearly so: its Kane energy 2|p|²/m is under 0.01 eV. No transition at that point up to 3.0 eV higher has a mean Kane energy of 1 eV.", "Some polarisation reaches 1 per μm at 3.56 eV, and at 3.67 eV all of them do, a spread of 0.11 eV. By axis, it is first reached at 3.56 eV across c and 3.67 eV along c.", "Up to 10 eV, the mean ε₂, smoothed by 0.1 eV, has peaks of 6.6 at 4.0 eV and 5.2 at 9.6 eV.", "Spin–orbit coupling, which is left out, narrows the least direct gap by 0.12 eV, and may move the onsets by as much."]}, "run_times": {"this_property": ["HSE06 single point with band energies (6 atoms, 108 k-points, bands at 6 k-points): 59 s on 16 vCPUs (Intel Xeon).", "r²SCAN single point with independent-particle optics (6 atoms, 245 k-points, 67 bands, k·p interpolation between the k-points): 17 s on 4 vCPUs (AMD EPYC).", "r²SCAN single point with independent-particle optics (6 atoms, 245 k-points, 1 k-point for the optics, 34 empty bands): 5 s on 4 vCPUs (AMD EPYC).", "Together these used 17 vCPU-minutes."]}}